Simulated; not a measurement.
{"formula": "NaBrO3", "space_group": "P2_13", "property": "dielectric response", "method": {"name": "r²SCAN perturbation theory, at 0 K", "program": "dft", "known_error": "In our tests against measurements, in r²SCAN, electronic permittivities of main-group and closed-shell compounds were typically 4% too high (65 crystals), and static ones under 20 were 4% off (85, mostly measured at room temperature)."}, "notes": ["The indices and the reflectance, at normal incidence, hold well below the gap and above the vibrations, and the polarisability is by Clausius and Mossotti's relation.", "Tensors have x along a and y in the plane of a and b, and a Born tensor is that of the atom at its site's listed position, with a row for each direction of the field.", "The listed frequencies are harmonic, at Γ and transverse, with each degenerate set given once. Stability away from Γ wasn't calculated.", "The static permittivity is for a cell that keeps its shape, so it leaves out any part from a piezoelectric strain.", "The remaining notes are on the crystal's structure and ground state.", "The gap in r²SCAN is typically 20 to 30% too narrow, by our tests."], "structure": {"cell": {"a": 6.671}, "sites": [["Na", "4a", 0.0774, 0.0774, 0.0774], ["Br", "4a", 0.4039, 0.4039, 0.4039], ["O", "12b", 0.0058, 0.2147, 0.4017]], "relaxed_in": "r²SCAN", "starting_structure": "a measured one from the Crystallography Open Database"}, "values": {"static_permittivity": 5.81, "electronic_permittivity": 2.67, "ionic_permittivity": 3.14, "refractive_index": 1.63, "principal_refractive_indices": [1.634, 1.634, 1.634], "birefringence": 0.0, "reflectance_below_the_gap": 0.058, "electronic_polarisability_Å3_per_formula_unit": 6.34, "static_permittivity_tensor": [[5.81, 0, 0], [0, 5.81, 0], [0, 0, 5.81]], "electronic_permittivity_tensor": [[2.67, 0, 0], [0, 2.67, 0], [0, 0, 2.67]], "born_charges_e": [{"site": "Na", "mean": 1.16, "tensor": [[1.16, -0.1, 0.14], [0.14, 1.16, -0.1], [-0.1, 0.14, 1.16]]}, {"site": "Br", "mean": 2.55, "tensor": [[2.55, -0.44, -0.12], [-0.12, 2.55, -0.44], [-0.44, -0.12, 2.55]]}, {"site": "O", "mean": -1.24, "tensor": [[-1.11, -0.2, 0.34], [-0.5, -1.2, 0.71], [0.44, 0.21, -1.4]]}], "infrared_active_frequencies_cm-1": [80, 103, 118, 138, 158, 185, 206, 222, 361, 368, 439, 789, 790, 825], "permittivity_that_each_adds": [0.59, 0.05, 0.01, 0.48, 0.81, 0.24, 0.11, 0.11, 0.21, 0.0, 0.17, 0.33, 0.02, 0.0], "other_optical_frequencies_cm-1": [68, 89, 147, 158, 194, 199, 352, 433, 781, 803], "highest_polar_longitudinal_frequency_cm-1": 844}, "measured": ["The measured refractive index is 1.611, on a powder (Swanson et al., NBS Circular 539, 1955).", "An index that is measured with visible or near-infrared light lies above its long-wavelength limit, and the more so the nearer the light is to the gap.", "Measured: refractive index 1.617 (cubic, single crystal, at 579 nm).", "Measured: refractive index 1.6268 (cubic, single crystal, at 492 nm).", "Measured: static permittivity 5.7 (298 K, unclamped, at 1 kHz).", "Measured: static permittivity 5.7 (298 K, constant stress, at 1 kHz).", "Measured: static permittivity 5.7 (298 K, at 1 kHz, constant stress)."], "ground_state": {"method": "r²SCAN", "program": "dft", "energy_above_hull_meV_per_atom": 127, "magnetic_order": "none"}, "notes_on_the_results": {"notes": ["Of the 3.14 that the ions add to the mean permittivity, 0.81 comes from the vibration at 158 cm⁻¹ (kinetic energy 54% Na and 40% O), 0.59 from that at 80 cm⁻¹ (45% Br, 34% O and 21% Na) and 0.48 from that at 138 cm⁻¹ (65% O and 31% Na). The polar vibrations' mean frequency, weighted by what each adds and taken over inverse squares, is 136 cm⁻¹.", "The lowest optical vibration's kinetic energy is 47% Br, 38% O and 15% Na, and the highest one's 86% O and 14% Br."]}, "run_times": {"this_property": ["r²SCAN DFPT Γ-point phonons, permittivity and Born charges with their ground state (20 atoms, 32 k-points, further k-points of its own for the field's response): 18 s on 16 vCPUs (AMD EPYC)."]}}